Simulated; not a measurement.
{"formula": "Ba2LaAg5S6", "space_group": "C2/m", "property": "point defect", "of": {"defect": "S vacancy", "site": ["S", "4i", 0.414, 0, 0.2574]}, "method": {"name": "r²SCAN supercell at one k-point, searched from several starting structures in PBEsol, corrected for its size, and set against HSE06's band edges", "program": "VASP 6.6.1, with our DFT code for the band edges and the permittivity, and pydefect 0.10.1 for the correction", "known_error": "Seven anion vacancies' levels were 0.6 eV from measured ones on average; formation energies were 0.5 eV off for Schottky and Frenkel pairs, nearly all in halides, and a like calculation of neutral oxygen vacancies was 0.8 eV off."}, "notes": ["The remaining notes are on the crystal's structure and ground state.", "r²SCAN puts Cu's and Ag's filled d levels too high, so such a compound's gap is typically 0.6 to 1.1 eV too narrow, and can close."], "caution": "Some of these results are doubtful; see the notes after them.", "structure": {"cell": {"a": 14.033, "b": 4.266, "c": 11.261, "beta": 94.75}, "sites": [["Ag", "2a", 0, 0, 0], ["Ag", "4i", 0.0195, 0, 0.2533], ["Ag", "4i", 0.3563, 0, 0.0358], ["Ba", "4i", 0.251, 0, 0.709], ["La", "2d", 0, 0.5, 0.5], ["S", "4i", 0.1322, 0, 0.4477], ["S", "4i", 0.1581, 0, 0.0996], ["S", "4i", 0.414, 0, 0.2574]], "relaxed_in": "r²SCAN", "starting_structure": "a measured one from the Crystallography Open Database"}, "values": {"host_band_gap_eV": 2.25, "stable_charges": [2, 0], "further_charges_may_be_stable": true, "transition_levels": [{"charges": "+2/0", "above_valence_band_eV": 0.71, "below_conduction_band_eV": 1.54}], "formation_energy_with_fermi_level_at_valence_band_top_eV": {"+2": 0.63, "+1": 1.64, "0": 2.06}, "formation_energy_with_fermi_level_in_mid_gap_eV": 2.06, "growth_for_these_energies": {"favours_the_defect": "most", "chemical_potentials_from_elements_at_0_K_eV": {"S": -0.59}, "in_equilibrium_with": ["elemental Ag", "solid BaLaAgS₃ from OQMD", "solid BaS from the Materials Project"]}, "opposite_growth": {"chemical_potentials_from_elements_at_0_K_eV": {"S": -0.02}, "in_equilibrium_with": ["solid AgS₂ (structure by analogy)", "solid BaS₃ from the Materials Project", "solid LaS₂ from the Materials Project"], "adds_to_formation_energy_eV": 0.57}, "capture_of_a_carrier": {"charge_before": 2, "captures": "electron", "zero_phonon_line_eV": 1.25, "relaxation_energy_eV": 0.76, "mean_phonon_energy_meV": 12, "huang_rhys_factor": 63.2, "classical_barrier_to_nonradiative_capture_eV": 0.08, "emission_peak_if_radiative_eV": 0.49, "emission_width_at_300_K_eV": 0.47}}, "ground_state": {"method": "r²SCAN", "program": "our DFT code", "energy_above_hull_meV_per_atom": 0, "magnetic_order": "none"}, "notes_on_the_results": {"notes": ["From another starting structure this defect rearranged the whole cell, so a lower form exists, its energies are upper limits, and its levels may be wrong.", "Charges from +2 to 0 were calculated, in a supercell of 56 atoms whose images lie 9.5 Å apart. There, at one mean-value k-point, away from Γ, VASP relaxed eight defect structures with PBEsol, and then, with r²SCAN, the best at each charge that the defect held. A relaxation stops, often at its first step in the second functional, once it is predicted to gain under 4 meV more in the first or 8 meV in the second, and that gain is counted. One that runs out of steps may have up to 50 meV left. The size correction (after Kumagai and Oba) uses a static permittivity of 13.2 to 14.9 by axis. Of two sites it is on the one that is lowest at a charge of +2, by 0.42 eV in PBEsol. Its other charges were started only there, and on another site its levels may differ.", "Aligned by the mean electrostatic potential, HSE06's valence-band top lies 0.47 eV below r²SCAN's, and its conduction-band bottom 0.10 eV above r²SCAN's, whose gap is 1.68 eV with the supercell's settings. Unless it is said below, a deep level stays put while those edges move, so its depth changes by that edge's shift.", "The level (+2/0) takes more than one electron at once (negative U), and there the charge +1 lies 0.29 eV higher.", "At a charge of +2, its 3 nearest Ag (at first 2.56 to 2.60 Å away) move about 0.5 Å outwards, and its nearest La (at first 2.89 Å away) moves about 0.25 Å outwards. At a charge of 0, its 3 nearest Ag (at first 2.56 to 2.60 Å away) move by 0.6 to 0.8 Å inwards, and its nearest La (at first 2.89 Å away) moves about 0.2 Å outwards.", "At a charge of +2 the defect can capture an electron from the conduction-band bottom, which frees 1.25 eV. The atoms then move, by 19.3 amu^½ Å in mass-weighted distance, and give 0.76 eV to phonons, so the emission peaks at 0.49 eV. Of that relaxation, 0.17 eV is the correction for the cell's size, mostly for the ions' polarisation beyond it. The motion and its forces are only those within the cell. By the forces that set off that motion, the phonons' mean energy is 12 meV, and so the Huang–Rhys factor is 63. That makes the band 0.23 eV wide at half its height in the cold, and 0.47 eV at 300 K. The two states' parabolas cross 0.08 eV up, which is the classical barrier to capture without light. Any error in HSE06's gap passes into these energies. This capture is at the level (+2/+1), 1.01 eV above the valence-band top and 1.25 eV below the conduction-band bottom. That isn't among the levels above, since the state at a charge of +1 misses being stable by 0.29 eV where it comes nearest. In that state, with one unpaired electron and 59% of the atoms' spin on five Ag and three S, its 3 nearest Ag (at first 2.56 to 2.60 Å away) move about 0.45 Å inwards, and its nearest La (at first 2.89 Å away) moves about 0.2 Å outwards. Stiff modes rule the phonons' mean energy, so the Huang–Rhys factor is a lower bound. In our tests in GaN, this method's emission peaks were 0.15 to 0.9 eV too low.", "It didn't settle on every site, so a lower one may have been missed. Much of the conduction-band bottom lies on La, whose 4f levels r²SCAN misplaces, so the defect's levels are less sure than usual. No run was made at a negative charge, since the search stops where PBEsol shows no level of the defect's own for more electrons, so such a state isn't ruled out.", "A separate search, for the crystal's doping limits, found this defect lower, with a formation energy at the valence-band top of 3.93 eV at a charge of −1 and 6.27 eV at −2, though perhaps on another site. So a stable charge or a level may be missing or wrong here."]}, "run_times": {"this_property": ["Our DFT code, r²SCAN single point (14 atoms, 36 k-points): 9 s on 4 vCPUs (AMD EPYC 9R45).", "Our DFT code, HSE06 single point with band energies (14 atoms, 36 k-points, bands at 2 k-points): 2.4 min on 16 vCPUs (AMD EPYC).", "Our DFT code, r²SCAN single point with band energies (14 atoms, 60 k-points, bands at 4 k-points): 10 s on 4 vCPUs (AMD EPYC).", "Our DFT code, r²SCAN DFPT Γ-point phonons, permittivity and Born charges with their ground state (14 atoms, 60 k-points, further k-points of its own for the field's response): 69 s on 16 vCPUs (AMD EPYC).", "pydefect, finite-size charge corrections, 10 runs: 2 to 3 s each on 4 vCPUs (AMD EPYC), summing to 26 s.", "Its runs, timed or not, include those on the perfect crystal, and any on an element, but not those behind its hull of competing phases."]}}